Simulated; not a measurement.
{"formula": "C14H21BrO3", "space_group": "P2_1", "property": "refractive index and optical absorption", "method": {"name": "r²SCAN+rVV10 by independent particles, moved to HSE06's gap, without excitons, local fields, phonons or spin–orbit coupling", "program": "dft", "known_error": "In our tests on three crystals of molecules or rare-gas atoms the refractive index was 6 to 9% too high, partly because their relaxed cells are denser than the measured ones."}, "notes": ["The onsets rest on HSE06's gap, which is too narrow in such crystals, and leave out excitons, which lower a real edge and so take back much of that error, or reverse it. In our two tests, that gap lay 0.3 and 0.4 eV above the measured edge of absorption.", "Coordinates of k are in the reciprocal axes of the conventional cell.", "The remaining notes are on the crystal's structure and ground state.", "In a crystal of molecules, the gap in r²SCAN+rVV10 was typically 35 to 45% narrower than by G₀W₀ in our tests."], "values": {"refractive_index_at_long_wavelengths": 1.68, "electronic_permittivity": 2.81, "refractive_index_at_589_nm": 1.69, "refractive_index_at_589_nm_by_polarisation": {"at 41° from a": 1.65, "along b": 1.69, "at 26° from c": 1.74}, "birefringence_at_long_wavelengths": 0.08, "birefringence_at_589_nm": 0.086, "abbe_number": 62, "onset_of_direct_absorption_at_1_per_μm_eV": 6.02, "onset_above_band_gap_eV": 0.28, "onset_of_direct_absorption_at_10_per_μm_eV": 7.18, "direct_absorption_at_589_nm_per_μm": 0, "efficiency_of_an_ideal_solar_cell_0.5_μm_thick_by_direct_absorption_percent": 0.0}, "structure": {"cell": {"a": 8.458, "b": 6.486, "c": 11.631, "beta": 105.72}, "sites": [["C", "2a", 0.0061, 0, 0.1957], ["C", "2a", -0.0015, 0.6777, 0.8906], ["C", "2a", 0.0471, 0.4231, 0.284], ["C", "2a", 0.0674, 0.2385, 0.3688], ["C", "2a", 0.0544, 0.8784, 0.8446], ["C", "2a", 0.0919, 0.6808, 0.601], ["C", "2a", 0.1293, 0.0507, 0.3145], ["C", "2a", 0.162, 0.4533, 0.7842], ["C", "2a", 0.2305, 0.6049, 0.7073], ["C", "2a", 0.2426, 0.8864, 0.8697], ["C", "2a", 0.3339, 0.7833, 0.7841], ["C", "2a", 0.3825, 0.9647, 0.7144], ["C", "2a", 0.4844, 0.6001, 0.2059], ["C", "2a", 0.4959, 0.6914, 0.8613], ["H", "2a", 0.0048, 0.0539, 0.6788], ["H", "2a", 0.0272, 1.0027, 0.8999], ["H", "2a", 0.0449, 0.8599, 0.1579], ["H", "2a", 0.0664, 0.5527, 0.5374], ["H", "2a", 0.082, 0.6415, 0.978], ["H", "2a", 0.1243, 0.1993, 0.097], ["H", "2a", 0.135, 0.8083, 0.5558], ["H", "2a", 0.1444, 0.9194, 0.3757], ["H", "2a", 0.1579, 0.2801, 0.4526], ["H", "2a", 0.1696, 0.471, 0.2802], ["H", "2a", 0.1505, 0.3082, 0.7349], ["H", "2a", 0.25, 0.0835, 0.3011], ["H", "2a", 0.252, 0.4268, 0.87], ["H", "2a", 0.2772, 0.0485, 0.8801], ["H", "2a", 0.2779, 0.06, 0.6698], ["H", "2a", 0.2937, 0.8197, 0.9587], ["H", "2a", 0.3819, 0.5576, 0.6079], ["H", "2a", 0.4313, 0.1214, 0.1928], ["H", "2a", 0.4343, 0.7071, 0.2593], ["H", "2a", 0.465, 0.1911, 0.8551], ["H", "2a", 0.4732, 0.5771, 0.9239], ["O", "2a", 0.3385, 0.4747, 0.6617], ["O", "2a", 0.3479, 0.4838, 0.1408], ["O", "2a", 0.4077, 0.3443, 0.0635], ["Br", "2a", 0.4727, 0.8801, 0.5784]], "relaxed_in": "r²SCAN+rVV10", "starting_structure": "a measured one from the Crystallography Open Database"}, "ground_state": {"method": "r²SCAN+rVV10", "program": "dft", "energy_above_hull_meV_per_atom": 213, "magnetic_order": "none"}, "notes_on_the_results": {"notes": ["Every transition is moved up by 1.29 eV, which makes the least direct gap 5.78 eV, as in HSE06. The band gap in HSE06 is 5.75 eV, and without phonons nothing is absorbed between the two.", "The transition across r²SCAN+rVV10's least direct gap, at the zone-boundary point k = (0.5, 0, 0), is forbidden or nearly so: its Kane energy 2|p|²/m is under 0.01 eV. The first transition at that point whose mean Kane energy is 1 eV or more lies 2.59 eV higher.", "Some polarisation reaches 1 per μm at 5.84 eV, and at 6.22 eV all of them do, a spread of 0.38 eV. The first polarisation lies at 36° from a and the last at 37° from a, 2° apart. In between, the strongest absorption falls back to 1.1 per μm, at 6.00 eV.", "Up to 13 eV, the mean ε₂, smoothed by 0.1 eV, has a peak of 2.5 at 9.2 eV."]}, "run_times": {"this_property": ["HSE06 single point with band energies (78 atoms, 12 k-points, bands at 6 k-points): 59 s on 16 vCPUs (Intel Xeon).", "r²SCAN+rVV10 single point with independent-particle optics (78 atoms, 36 k-points, 18-point k-mesh for the optics, 267 bands, k·p interpolation between the k-points): 2.1 min on 16 vCPUs (Intel Xeon).", "r²SCAN+rVV10 single point with independent-particle optics (78 atoms, 36 k-points, 1 k-point for the optics, 110 empty bands): 59 s on 16 vCPUs (Intel Xeon).", "Together these used 65 vCPU-minutes."]}}